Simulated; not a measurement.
{"formula": "C7H7ClCoN2O4", "space_group": "C2/c", "property": "lattice thermal conductivity", "of": {"temperature_K": 300}, "method": {"name": "the phonons' Boltzmann equation with three-phonon, four-phonon and isotope scattering but none by spins, and wave-like tunnelling between branches, on forces from r²SCAN+rVV10", "program": "The DFT code, phono3py 4.13 and FourPhonon 1.3, with our own scripts for the force constants", "known_error": "In our tests near 300 K, some in PBEsol, crystals that were too anharmonic for this method or had imaginary modes came out at 0.3 to 4 times the measured value."}, "notes": ["The forces are those of the ferromagnetic state that was calculated, at 0 K. Heat that the spins carry is left out, and so is their scattering of phonons. That scattering would lower the lattice's part, above all where the spins are disordered. In our test at 300 K, MnF₂, MnO and MnTe, and NiO and Fe₂O₃ with a U, came out at 0.7 to 1.4 times their measured conductivities, but Cr₂O₃ at 3.4 times.", "An element's sites are numbered in the order in which the structure lists them.", "Wavevectors q are in the reciprocal axes of the conventional cell. After ≡ comes the shortest equivalent one.", "The remaining notes are on the crystal's structure and ground state.", "Without a U, the gap in r²SCAN+rVV10 of a compound with moments on an open d shell can be several times too narrow.", "r²SCAN+rVV10 can choose the wrong magnetic order, or give one to a crystal that really has none."], "caution": "Some of these results are doubtful; see the notes after them.", "structure": {"cell": {"a": 7.548, "b": 16.246, "c": 7.995, "beta": 115.07}, "sites": [["Co", "4a", 0, 0, 0], ["C", "4e", 0, 0.3761, 0.25], ["C", "8f", 0.0098, 0.2468, 0.3387], ["C", "8f", 0.0475, 0.3576, 0.5707], ["C", "8f", 0.2256, 0.4146, 0.6538], ["O", "8f", 0.1779, 0.0741, 0.4377], ["O", "8f", 0.2444, 0.057, 0.1901], ["N", "8f", 0.0156, 0.328, 0.39], ["H", "4e", 0, 0.4424, 0.25], ["H", "8f", 0.0212, 0.1972, 0.4324], ["H", "8f", 0.0827, 0.3897, 0.9353], ["H", "8f", 0.073, 0.304, 0.6599], ["Cl", "4e", 0, 0.8983, 0.25]], "relaxed_in": "r²SCAN+rVV10", "starting_structure": "a measured one from the Crystallography Open Database"}, "values": {"conductivity_W_per_m_K": null}, "ground_state": {"method": "r²SCAN+rVV10", "program": "dft", "energy_above_hull_meV_per_atom": 206, "magnetic_order": "ferromagnetic", "kind_of_order_is_decided_in_this_method": false}, "notes_on_the_results": {"notes": ["The conductivity isn't settled, since the calculation gives its phonons a mean width of 18.8% of their frequencies, counting none as over 100%, which is too wide for the method, whose limit is 8%. That width may be the method's error, since the crystal has stiff bonds, with phonons up to 3274 cm⁻¹, and where such bonds swing, as in a molecular ion, this method can overstate four-phonon scattering. Without four-phonon scattering, whose calculated rates are unsure once they are so high, the mean width would be 5.0%. The fitted force constants give no imaginary phonon.", "The mesh of phonons is too coarse for it. Much of the heat would pass by tunnelling between modes, which this method overestimates in a crystal of weakly bound layers, chains or molecules. The solution itself came to 2.20 W/(m K), as a mean over directions. That and the figures below may be far off, and count as no values. In our tests, crystals that were too anharmonic mostly came out at 0.4 to 0.9 times their measured conductivities, but CuI at 4 times. The force constants were fitted to the forces in 70 randomly displaced supercells, with Born charges found by perturbation theory with PBEsol+U, on the crystal as relaxed in that, with a U of 3.32 eV on Co.", "By direction, the solution came to 1.30 W/(m K) along a, 2.96 along b and 2.60 along c, and its principal values are 1.03, 2.60 and 2.96. The lowest lies 1° from the normal to b and c. The lowest isn't settled, since much of it is tunnelling between modes, which this method overestimates across weakly bound layers or chains.", "The heat capacity is 1.76 MJ/(m³ K). In displacements as large as classical thermal motion's, the cubic forces are 12% of the harmonic ones. The strongest bonds set that figure, which says little of a loosely held atom. Over all the modes, most of which carry little heat, the phonons' widths are on average 18.8% of their frequencies, and would be 5.0% without four-phonon scattering. Four-phonon collisions make 43% of the scattering of those that carry the heat.", "Half of the heat is carried by phonons below 51 cm⁻¹, and nine tenths below 337, in a spectrum that reaches 3274 and whose widest gap runs from 1686 to 3027. Half is carried by free paths of over 1.5 nm, in modes that hold 1.4% of the heat capacity. Half is carried by phonons that are faster than 2.4 km/s, and half by those that live longer than 0.66 ps. These medians follow whichever modes still carry the heat, so more scattering can raise them.", "By frequency, in steps of 50 cm⁻¹ from zero, the shares of the heat are 44, 20, 8, 4, 8, 5, 1, 2, 0 and 4%, with 3% above 500. By branch, counted from the lowest at each wavevector, the first 6 carry 15, 30, 13, 2, 1 and 1%, and the other 126 together 38%.", "These are the 8 modes with the largest shares of the heat on this mesh of 90 wavevectors, each with its number of equivalent wavevectors, its frequency, speed and lifetime, and their joint share: branch 3 at q = (1/5, 0, 0), ×2, 35 cm⁻¹, 4.1 km/s, 3.9 ps, 9.1%; branch 2 at q = (1/5, 1/3, −1/3), ×4, 51 cm⁻¹, 3.0 km/s, 1.8 ps, 5.2%; branch 2 at q = (1/5, 0, 0), ×2, 33 cm⁻¹, 4.2 km/s, 1.8 ps, 4.4%; branch 2 at q = (1/5, 0, −1/3), ×2, 51 cm⁻¹, 3.1 km/s, 1.8 ps, 3.5%; branch 2 at q = (1/5, 1/3, 0), ×4, 34 cm⁻¹, 3.2 km/s, 1.3 ps, 3.2%; branch 2 at q = (2/5, 1/3, −1/3), ×4, 50 cm⁻¹, 3.1 km/s, 1.3 ps, 2.9%; branch 3 at q = (0, 1/3, 0), ×2, 29 cm⁻¹, 4.1 km/s, 1.8 ps, 2.4%; branch 2 at q = (1/5, 2/3, −1/3), ×4, 52 cm⁻¹, 2.6 km/s, 1.4 ps, 2.2%. The modes nearest Γ also stand for the longer waves that the mesh misses, so their shares, and those of the lowest frequencies, depend on the mesh. The four-phonon rates are sampled at random, so the lifetime and share of a mode that is scattered mostly that way can be far off.", "It would be 17% higher without four-phonon scattering, the same with one isotope of each element, and the same by relaxation times. Tunnelling between modes gives 88% of it, or 1.9 W/(m K), which is left out of the shares of the heat above. In grains of 100 nm, whose walls scatter every phonon, it is 2.19 W/(m K), or 100% as much. That includes 1.9 W/(m K) of tunnelling, which was calculated again with the walls' scattering added to the modes' widths. Of the heat in those grains, tunnelling aside, half is carried below 51 cm⁻¹ and nine tenths below 342, and the lowest three branches carry 57%. Tunnelling isn't calculated again for the mean values without four-phonon scattering and with one isotope of each element, but is held at 1.9 W/(m K).", "By the fitted force constants, the lowest optical mode at Γ is 56 cm⁻¹, with 36% of its kinetic energy on O (22% on O2 and 14% on O1), 30% on C (10% on C2) and 27% on Cl; and the lowest mode of the waves that double the cell, at the zone-boundary point q = (1, 0, 0) ≡ (0, 1, 0), is 5 cm⁻¹, with 28% of its kinetic energy on C, 25% on Co, 24% on O (13% on O1 and 11% on O2) and 11% on Cl. Under 40 cm⁻¹ the fit can be off by tens of cm⁻¹, and can hide a weak instability. A mode can be low because its atoms are heavy, so these shares needn't show which atom is held most loosely.", "At 300 K its phonons are strongly damped. Heat then also shifts their frequencies, which is left out, and can change the value by a third or more. The widths and the four-phonon share may be too high, and the conductivity too low, since the crystal has stiff bonds, with phonons up to 3274 cm⁻¹, and where such bonds swing, as in a molecular ion, this method can overstate four-phonon scattering. Hydrogen's zero-point motion is large, and its effect on the force constants is left out. In our test, r²SCAN gave LiH 1.5 times its measured conductivity, and NaH 3 times a pressed pellet's.", "In its harmonic spectrum, by frozen waves, a mode at Γ or on the zone's boundary is too soft, beside the calculation's noise, to be sure of its frequency or that it's real.", "The remaining notes are on the crystal's structure and ground state.", "The magnetic order is undecided, since the lowest states are too close to rank with confidence."]}, "run_times": {"this_property": ["Drawing of randomly displaced supercells: 6 s on 4 vCPUs (Intel Xeon).", "r²SCAN+rVV10 single point, 74 runs (spin-polarised): from 35 s (132 atoms, 4 k-points) to 13 min (220 atoms, 18 k-points) on 16 vCPUs, summing to 2.8 h.", "PBEsol+U single point, 2 runs (44 atoms, 3×3×3 k-mesh, spin-polarised): 10 to 14 s each on 16 vCPUs (Intel Xeon).", "PBEsol+U search for the lowest filling of the orbitals (44 atoms, 8 k-points, spin-polarised, light settings): 4.5 min on 4 vCPUs (Intel Xeon).", "PBEsol+U relaxation, 2 runs (44 atoms, spin-polarised): 50 s (3×3×3 k-mesh, 12 steps) and 58 s (108 k-points, 2 steps) on 16 vCPUs (Intel Xeon).", "PBEsol+U single point with band energies, 2 runs (44 atoms, 108 k-points, spin-polarised): 34 s (bands at 6 k-points) and 63 s (bands at 69 k-points) on 16 vCPUs.", "PBEsol+U DFPT permittivity and Born charges with their ground state (44 atoms, 40 k-points, further k-points of its own for the field's response, spin-polarised): 11 min on 16 vCPUs (Intel Xeon).", "phono3py and FourPhonon, phonon Boltzmann transport with three-phonon scattering and randomly sampled four-phonon processes, after a fit of force constants to given forces (44 atoms, 90 three-phonon q-points): 13 min on 16 vCPUs (Intel Xeon).", "Together these used 53 vCPU-hours."]}}